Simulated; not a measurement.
{"formula": "RbNi(CO3)2", "space_group": "C2/c", "property": "electric field gradients and quadrupole couplings", "method": {"name": "r²SCAN+U (U = 2.4 eV on Ni)", "program": "our DFT code", "known_error": "In our tests on 74 crystals, none a known magnet or with a U, 83 quadrupole couplings lay typically 10% from the measured ones, but small ones can be far off, and in four salts with nearly degenerate d orbitals Fe's Mössbauer splittings were mostly 1.6 to 3 times too large."}, "notes": ["The gradients are for atoms at rest. Vzz is the tensor's principal value of largest size. A coupling is the size of eQVzz/h, for the isotope's tabulated quadrupole moment Q (Stone, IAEA, INDC(NDS)-0833, 2021). A site's number counts its element's sites in the structure's order.", "The gradient at Ni is less sure than the known error says. In our repeats of gradients over 0.3 × 10²¹ V/m² that passed our other checks, our DFT code's and VASP's sizes differed by over a quarter at 17 of 48 sites of Ni and 12 of 44 of Ir, against 4% of all others.", "The gradients are those of the magnetic state, whose order, uneven filling of the orbitals or slight distortion can give a site a gradient or an asymmetry that the structure's symmetry forbids. Where it makes a site's atoms differ, the largest is given. An NQR line leaves out the hyperfine field of that order, which would split it.", "The remaining notes are on the crystal's structure and ground state.", "r²SCAN+U can choose the wrong magnetic order, or give one to a crystal that really has none."], "caution": "Some of these results are doubtful; see the notes after them.", "values": {"sites": {"Rb": {"Vzz_1e21_V_per_m2": 5.68, "asymmetry": 0.12, "Vzz_axis": "at 77° to its shortest bond (to O)", "isotope": "87Rb", "quadrupole_coupling_size_MHz": 18.3, "highest_NQR_line_MHz": 9.19}, "Ni": {"Vzz_1e21_V_per_m2": -4.2, "asymmetry": 0.04, "isotope": "61Ni", "quadrupole_coupling_size_MHz": 16.4, "highest_NQR_line_MHz": 8.22}, "C": {"Vzz_1e21_V_per_m2": 2.79, "asymmetry": 0.04}, "O1": {"Vzz_1e21_V_per_m2": 11.3, "asymmetry": 0.67, "isotope": "17O", "quadrupole_coupling_size_MHz": 7.0, "highest_NQR_line_MHz": 1.96}, "O2": {"Vzz_1e21_V_per_m2": 10.5, "asymmetry": 0.21, "isotope": "17O", "quadrupole_coupling_size_MHz": 6.49, "highest_NQR_line_MHz": 1.93}, "O3": {"Vzz_1e21_V_per_m2": 10.5, "asymmetry": 0.11, "isotope": "17O", "quadrupole_coupling_size_MHz": 6.48, "highest_NQR_line_MHz": 1.94}}}, "structure": {"cell": {"a": 8.431, "b": 9.283, "c": 6.935, "beta": 111.89}, "sites": [["Rb", "4e", 0, 0.1011, 0.25], ["Ni", "4e", 0, 0.6546, 0.25], ["C", "8f", 0.1995, 0.3924, 0.2041], ["O", "8f", 0.0705, 0.3404, 0.0586], ["O", "8f", 0.1573, 0.1732, 0.7235], ["O", "8f", 0.1911, 0.4878, 0.7923]], "relaxed_in": "r²SCAN+U (U = 2.4 eV on Ni)", "starting_structure": "a calculated one from the Alexandria database"}, "ground_state": {"method": "r²SCAN+U", "program": "our DFT code", "energy_above_hull_meV_per_atom": 88, "magnetic_order": "antiferromagnetic", "kind_of_order_is_decided_in_this_method": false}, "notes_on_the_results": {"notes": ["At Ni, C, O1, O2 and O3, a coarser mesh of k-points may change the gradient by up to a quarter, or by 0.04 × 10²¹ V/m² where it is small.", "The remaining notes are on the crystal's structure and ground state.", "The magnetic order is undecided, since the lowest states are too close to rank with confidence.", "The electrons with a U may settle in several states, and this is the lowest that a search found in this cell.", "The crystal comes out as a metal with its U, which suits insulators: a U favours moments, and an order of charges or orbitals that would open a gap can be missed."]}, "run_times": {"this_property": ["Our DFT code, r²SCAN+U single point with electric field gradients, 2 runs (20 atoms, spin-polarised): 3.2 min (384 k-points) and 5.9 min (768 k-points) on 16 vCPUs (Intel Xeon)."]}}